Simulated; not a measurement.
{"series": "Core levels after a step on AlN(10-10), with one OH on each top Al and one H on each top N: HfL₄ binds at O–H and loses L as HL", "what_changes": "the ligand L", "about": "These values are gathered from the members' own records, and the series may have further members that aren't given here. A pair of members is compared in the methods that have both. The methods disagree on it if two put it in opposite orders, each by more than any stated margin, and it's otherwise too close to tell if one is within that margin. Signs are counted likewise. A percentage is null where the mean size is within the margin. Agreement between methods doesn't show that they're right.", "quantities": [{"quantity": "Hf 4f7/2 binding energy from the clean face's vacuum level, in eV", "methods_and_checks": ["Plane-wave PAW DFT in VASP 6.6.1, as the difference of total energies with and without a core hole, corrected on a surface for the hole's periodic images. Each functional takes the same structure, which r²SCAN+rVV10 in our DFT code relaxed, mostly from a learned potential's proposal. Each element's binding energies are tied to one measured line, so the functionals' agreement on their size shows little, and it's their changes between members that test them. The runs have a frozen core, and on our test molecules r²SCAN's 2p shifts of Al, Si, P and S were on average 6 to 7% larger than all-electron PySCF's, by up to 0.6 eV, and some metals' were off by as large a share or more. A small shift whose initial- and final-state parts nearly cancel can be off by a larger one. A member with unlike atoms of an element gives the sort that its note names. Unless the quantity names an element, that atom can be of another element from one member to the next, as the one that binds comes first. Outside metals each face has its own zero, its vacuum level, so a change of binding energy between faces includes that of their potentials, and spectra wouldn't show it as it stands. Members can differ in their site and coverage, and their own records have the known errors."], "members": [{"member": "Cl", "note": "4f7/2 of Hf in Cl3Hf, bonded to 3 Cl, and to 2 O of the surface; its own record has a doubt; its sort is unchecked against measurements", "r²SCAN": 21.71, "HSE06": 21.71, "PBEsol": 21.28}, {"member": "NMe₂", "note": "4f7/2 of Hf in C6H18HfN3, bonded to 3 N, and to 2 O of the surface; its sort is unchecked against measurements", "r²SCAN": 19.72, "HSE06": 19.7, "PBEsol": 19.38}], "agreement": {"margin": 0.1, "all methods": {"on_each_member's_sign": {"agree": 2, "disagree": 0}, "on_each_pair's_order": {"agree": 1, "disagree": 0}}, "HSE06 against r²SCAN": {"on_each_member's_sign": {"agree": 2, "disagree": 0}, "on_each_pair's_order": {"agree": 1, "disagree": 0}, "mean_difference": -0.01, "mean_absolute_difference_as_percent_of_the_mean_size": 0.0, "mean_absolute_difference_in_changes_between_members_as_percent_of_their_mean_size": 1.0}, "PBEsol against r²SCAN": {"on_each_member's_sign": {"agree": 2, "disagree": 0}, "on_each_pair's_order": {"agree": 1, "disagree": 0}, "mean_difference": -0.385, "mean_absolute_difference_as_percent_of_the_mean_size": 1.9, "mean_absolute_difference_in_changes_between_members_as_percent_of_their_mean_size": 4.5}}}]}